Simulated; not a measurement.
{"film": "amorphous As₂Se₃", "guest": "Ir", "method": "Plane-wave PAW DFT in our DFT code, at Γ, in fixed periodic cells with one added atom of the guest. Many starts were proposed by a learned potential, and r²SCAN found every structure here, with a cutoff of 330 eV, coarse grids and a held total spin. Energies are single points at those structures, with a free spin and the program's search for lower electronic states, in r²SCAN, r²SCAN+rVV10 and PBEsol at 570 eV, and in HSE06 and DD-PBE0 at 510 eV. (The cutoffs are smooth, and the program's warnings quote their upper ends, 10% higher.) Another method may prefer another site, spin or path than r²SCAN's. DD-PBE0 is PBE0 with 1/ε∞ of exact exchange, here 0.13. A full shell with a wide gap was tested for a magnetic state only in r²SCAN. There is no spin–orbit coupling, and no thermal or zero-point term. A cell's highest filled and lowest empty Kohn–Sham levels are given where they lie at the guest, shifted for its images, which can put them outside the gap.", "cells": "The film is modelled by 6 periodic cells, with no surface, which were chosen from 10 for a low energy and a wide gap. First a learned NEP potential quenched them from the melt at a median rate of about 0.5 K/ps under 0.3 GPa, and the learned PET-MAD-S 1.6 annealed those. r²SCAN, in an earlier build of our DFT code, then aged each by keeping whichever of over 100 local disturbances lowered it, and r²SCAN+rVV10 relaxed it to zero stress. This record uses 2 of them.", "check_against_measurements": "We found no measured energy of solution or charge level to check these against. The charges missed their comparison: cells with Cu, Ag or Au are stablest at −1 at mid-gap, while tracers of all three drift as about +1 in the real glass. In HSE06, +1 lies under 0.1 eV higher (4% of the gap or less). The guest's Bader charge is nearly the same at both, so the glass holds the two further electrons. Ten ions' bonds in silica, two silicate glasses and As₂Se₃ were a mean of 3.7% from those in X-ray absorption, and mostly too long, which missed our mark of 3%. The measured ions have compensating charges nearby, which these lack, and six are in a glass of another composition.", "known_errors": "Cells scatter by a median 0.14 eV, and in 10 trials another seed's first search moved the stablest energy by a mean of 0.15 eV (each about 6% of a typical one), and at worst by 0.65 eV. In cells four times as large, 9 energies at charge +1 moved by a mean of 0.02 eV (about 1%), 16 at +2 by 0.10 eV (2%), and 10 at higher charges by 0.25 eV (5%), and at worst by 0.53 eV. About a tenth of charged sites have a potential that is centred away from the guest, and can be further off. VASP's r²SCAN, at the same structures, differed from 21 energies of solution by a mean of 0.04 eV (1.5%). A search twice as hard found a site over 0.1 eV lower for 16 of 81 charges, and ended that much higher for 3. Real films have rarer and deeper sites, and other defects, than a few small cells do, and their density may differ.", "film_alone": {"atoms_in_a_cell": {"As": 42, "Se": 63}, "density_g_per_cm3": 4.47, "r²SCAN_permittivity_at_Γ_as_a_median_of_three_cells": {"static": 10.57, "optical": 7.47}, "gap_at_Γ_eV": {"r²SCAN": 1.52, "r²SCAN+rVV10": 1.5, "PBEsol": 1.23, "HSE06": 2.0, "DD-PBE0": 2.0}, "flaws_summed_over_these_cells": {"As with 4 bonds": 1, "Se with 3 bonds": 2, "Se with 1 bonds": 1}}, "definitions": "An energy of solution is that of moving one atom from its own crystal (fcc Ir, relaxed in each semilocal method on a dense mesh), or from the vacuum, to the lowest site found in a cell. Any electrons go to or from the middle of that method's gap. A real contact sets another Fermi level, and each eV higher adds the charge × 1 eV, so a negative energy needn't mean that the metal dissolves. A charge is the whole cell's, and needn't be the guest's oxidation state. Its images are corrected by Kumagai and Oba's scheme. Charges from −1 to +3 were tried. A learned potential relaxed over 100 starts in a cell, in its voids and its bonds, and at each charge r²SCAN relaxed the lowest few and some others. In cell 1 r²SCAN also started from low sites found there for Rh. The guest replaces no atom, so a slow reaction with the film could end lower. A charge has values only if r²SCAN leaves no loose electron, hole or spin in the film in at least half of the cells, though the film's own bonds may take up or give a pair of electrons. A level under 0 or over the gap lies in a band. Two of the film's atoms count as bonded up to 0.33 Å over their covalent radii's sum, unless both are Si, Ge, B or P and they share two or more N, O or C neighbours. A bond is listed as broken or made only if their distance also changes by over 0.5 Å, and a metal's contacts with metals, Si or Ge aren't listed.", "stablest_charge_at_mid-gap": {"r²SCAN": "−1", "r²SCAN+rVV10": "−1", "PBEsol": "−1", "HSE06": "−1", "DD-PBE0": "−1"}, "its_mean_energy_of_solution_eV": {"from_its_crystal": {"r²SCAN": -0.99, "r²SCAN+rVV10": -0.98, "PBEsol": -1.22}, "from_the_free_atom": {"r²SCAN": -8.09, "r²SCAN+rVV10": -8.55, "PBEsol": -9.59, "HSE06": -7.57, "DD-PBE0": -7.83}}, "references'_moments_μB": {"the_free_atom": 3.0}, "mean_charge_levels_over_the_valence_edge_eV": {"r²SCAN": {"+3/+1": 0.02, "+1/−1": 0.56}, "r²SCAN+rVV10": {"+3/+1": 0.02, "+1/−1": 0.54}, "PBEsol": {"+3/+1": 0.0, "+1/−1": 0.42}, "HSE06": {"+3/+1": 0.3, "+1/−1": 0.86}, "DD-PBE0": {"+3/+1": 0.31, "+1/−1": 0.85}}, "methods_agree_on": {"the_stablest_charge": true, "the_sign_from_its_crystal": true, "the_sign_from_the_free_atom": true}, "by_charge": {"−1": {"mean_from_its_crystal_eV": {"r²SCAN": -0.99, "r²SCAN+rVV10": -0.98, "PBEsol": -1.22}, "mean_from_the_free_atom_eV": {"r²SCAN": -8.09, "r²SCAN+rVV10": -8.55, "PBEsol": -9.59, "HSE06": -7.57, "DD-PBE0": -7.83}, "r²SCAN_lowest_sites": {"cell 1": {"from_its_crystal_eV": -0.75, "charge_correction_in_that_eV": 0.08, "film's_bonds_changed": {"broken": {"As–Se": 4, "Se–Se": 2}, "made": {"As–Se": 4}}, "neighbours_Å": "As 2.41, As 2.44, Se 2.49, Se 2.50, Se 2.51, Se 2.56", "guest's_Bader_charge_e": 0.1, "cell's_moment_μB": 0, "highest_filled_level": {"over_the_film's_valence_edge_eV": 0.35, "share_on_the_guest": 0.12}, "atoms_within_3.6_Å_of_the_guest_xyz": "As 1.68 -1.38 -1.05; As -0.99 -1.76 1.37; Se 0.58 1.95 -1.44; Se -1.80 -0.54 -1.65; Se -1.61 1.57 1.11; Se 1.47 0.82 1.94; As -0.06 3.36 1.21"}, "cell 2": {"from_its_crystal_eV": -1.23, "charge_correction_in_that_eV": 0.11, "film's_bonds_changed": {"broken": {"As–Se": 11}, "made": {"As–Se": 8, "As–As": 1}}, "neighbours_Å": "As 2.36, As 2.41, Se 2.50, Se 2.50, Se 2.50, Se 2.59", "guest's_Bader_charge_e": 0.05, "cell's_moment_μB": 0, "atoms_within_3.6_Å_of_the_guest_xyz": "As -2.23 0.21 0.74; As 1.05 1.37 1.68; Se 0.20 -2.27 1.01; Se 0.08 2.10 -1.35; Se 2.32 -0.67 -0.64; Se -1.06 -0.94 -2.16; As 2.56 -1.90 1.62"}}}, "0": {"mean_from_its_crystal_eV": {"r²SCAN": -0.5, "r²SCAN+rVV10": -0.49, "PBEsol": -0.86}, "mean_from_the_free_atom_eV": {"r²SCAN": -7.6, "r²SCAN+rVV10": -8.07, "PBEsol": -9.23, "HSE06": -7.04, "DD-PBE0": -7.33}, "r²SCAN_lowest_sites": {"cell 1": {"from_its_crystal_eV": -0.19, "film's_bonds_changed": {"broken": {"As–Se": 4, "Se–Se": 2}, "made": {"As–Se": 4}}, "neighbours_Å": "As 2.43, Se 2.45, As 2.46, Se 2.50, Se 2.52, Se 2.52", "guest's_Bader_charge_e": 0.13, "cell's_moment_μB": 1.0, "guest's_Hirshfeld_moment_μB": 0.15, "lowest_empty_level": {"over_the_film's_valence_edge_eV": 0.15, "share_on_the_guest": 0.13}, "atoms_within_3.6_Å_of_the_guest_xyz": "As 1.71 -1.39 -1.04; Se -1.76 -0.51 -1.63; As -1.00 -1.76 1.40; Se 0.59 1.95 -1.44; Se 1.46 0.79 1.89; Se -1.63 1.59 1.09"}, "cell 2": {"from_its_crystal_eV": -0.8, "film's_bonds_changed": {"broken": {"As–Se": 10}, "made": {"As–Se": 8}}, "neighbours_Å": "As 2.37, As 2.41, Se 2.48, Se 2.50, Se 2.50, Se 2.60", "guest's_Bader_charge_e": 0.06, "cell's_moment_μB": 1.0, "guest's_Hirshfeld_moment_μB": 0.04, "atoms_within_3.6_Å_of_the_guest_xyz": "As -2.23 0.17 0.77; As 1.09 1.36 1.66; Se 2.28 -0.68 -0.73; Se 0.12 -2.22 1.14; Se 0.08 2.09 -1.37; Se -1.13 -0.93 -2.14; As 2.58 -1.97 1.51"}}}, "+1": {"mean_from_its_crystal_eV": {"r²SCAN": -0.59, "r²SCAN+rVV10": -0.55, "PBEsol": -0.82}, "mean_from_the_free_atom_eV": {"r²SCAN": -7.69, "r²SCAN+rVV10": -8.13, "PBEsol": -9.2, "HSE06": -7.29, "DD-PBE0": -7.53}, "r²SCAN_lowest_sites": {"cell 1": {"from_its_crystal_eV": -0.21, "charge_correction_in_that_eV": 0.12, "film's_bonds_changed": {"broken": {"As–Se": 6}, "made": {"As–Se": 3, "As–As": 1}}, "neighbours_Å": "As 2.44, Se 2.44, Se 2.49, Se 2.52, Se 2.53, Se 2.59", "guest's_Bader_charge_e": 0.2, "cell's_moment_μB": 0, "atoms_within_3.6_Å_of_the_guest_xyz": "As 0.62 -0.51 2.30; Se -0.58 -2.36 -0.24; Se 2.34 -0.36 -0.76; Se -2.21 0.73 0.95; Se -0.42 0.52 -2.44; Se 0.81 2.46 -0.15; As 1.69 1.58 -2.27"}, "cell 2": {"from_its_crystal_eV": -0.96, "charge_correction_in_that_eV": 0.12, "film's_bonds_changed": {"broken": {"As–Se": 18}, "made": {"As–Se": 15, "As–As": 2, "Se–Se": 1}}, "neighbours_Å": "Se 2.44, Se 2.46, Se 2.47, Se 2.48, Se 2.51, Se 2.54", "guest's_Bader_charge_e": 0.26, "cell's_moment_μB": 0, "atoms_within_3.6_Å_of_the_guest_xyz": "Se -0.14 2.35 0.64; Se -1.58 0.72 -1.75; Se 1.87 0.43 -1.55; Se 1.64 -0.89 1.64; Se -1.91 -0.32 1.60; Se 0.10 -2.35 -0.96"}}}, "+2": {"mean_from_its_crystal_eV": {"r²SCAN": 0.27, "r²SCAN+rVV10": 0.29, "PBEsol": -0.05}, "mean_from_the_free_atom_eV": {"r²SCAN": -6.84, "r²SCAN+rVV10": -7.28, "PBEsol": -8.42, "HSE06": -6.32, "DD-PBE0": -6.62}, "r²SCAN_lowest_sites": {"cell 1": {"from_its_crystal_eV": 0.69, "charge_correction_in_that_eV": 0.39, "film's_bonds_changed": {"broken": {"As–Se": 6}, "made": {"As–Se": 3, "As–As": 1}}, "neighbours_Å": "As 2.44, Se 2.44, Se 2.49, Se 2.52, Se 2.53, Se 2.59", "guest's_Bader_charge_e": 0.21, "cell's_moment_μB": 1.0, "guest's_Hirshfeld_moment_μB": 0.01, "atoms_within_3.6_Å_of_the_guest_xyz": "As 0.65 -0.52 2.30; Se -0.58 -2.36 -0.24; Se 2.34 -0.36 -0.76; Se -2.21 0.69 0.99; Se -0.43 0.52 -2.43; Se 0.81 2.45 -0.14; As 1.68 1.59 -2.26"}, "cell 2": {"from_its_crystal_eV": -0.16, "charge_correction_in_that_eV": 0.43, "film's_bonds_changed": {"broken": {"As–Se": 18}, "made": {"As–Se": 16, "As–As": 2, "Se–Se": 1}}, "neighbours_Å": "Se 2.41, Se 2.47, Se 2.47, Se 2.49, Se 2.52, Se 2.56", "guest's_Bader_charge_e": 0.27, "cell's_moment_μB": 1.0, "guest's_Hirshfeld_moment_μB": 0.09, "atoms_within_3.6_Å_of_the_guest_xyz": "Se 0.03 2.34 0.55; Se -1.61 0.71 -1.73; Se 1.85 0.33 -1.61; Se 1.64 -0.92 1.63; Se -1.90 -0.32 1.62; Se 0.06 -2.37 -0.96"}}}, "+3": {"mean_from_its_crystal_eV": {"r²SCAN": 0.89, "r²SCAN+rVV10": 0.91, "PBEsol": 0.4}, "mean_from_the_free_atom_eV": {"r²SCAN": -6.21, "r²SCAN+rVV10": -6.67, "PBEsol": -7.97, "HSE06": -5.89, "DD-PBE0": -6.15}, "r²SCAN_lowest_sites": {"cell 1": {"from_its_crystal_eV": 1.29, "charge_correction_in_that_eV": 0.73, "film's_bonds_changed": {"broken": {"As–Se": 5}, "made": {"As–Se": 3, "Se–Se": 2}}, "neighbours_Å": "As 2.41, As 2.43, Se 2.47, Se 2.51, Se 2.51, Se 2.57", "guest's_Bader_charge_e": 0.05, "cell's_moment_μB": 0, "atoms_within_3.6_Å_of_the_guest_xyz": "As 2.02 1.30 -0.17; As -0.14 -0.50 2.38; Se 0.86 -2.29 -0.34; Se -2.19 -1.21 0.05; Se -0.97 2.21 0.69; Se -0.68 0.51 -2.42"}, "cell 2": {"from_its_crystal_eV": 0.49, "charge_correction_in_that_eV": 0.74, "film's_bonds_changed": {"broken": {"As–Se": 9, "As–As": 1}, "made": {"As–Se": 10}}, "neighbours_Å": "As 2.40, As 2.40, Se 2.49, Se 2.50, Se 2.52, Se 2.66", "guest's_Bader_charge_e": 0.06, "cell's_moment_μB": 0, "atoms_within_3.6_Å_of_the_guest_xyz": "As -2.24 0.20 0.84; As 1.05 1.42 1.63; Se 2.30 -0.67 -0.67; Se 0.08 2.02 -1.48; Se 0.12 -2.19 1.23; Se -1.46 -1.05 -1.96; As 2.58 -1.88 1.63"}}}}, "doubts": ["Some of these results are doubtful; see the notes after them."], "notes_on_the_results": {"doubts": ["No lower charge than the stablest was tried.", "At charge −1 in cell 1, the guest binds to or undoes a flaw of the cell's own (As with 4 bonds), which may hold some of the charge, and may be rarer in a real film.", "At charge 0 in cell 1, the guest binds to or undoes a flaw of the cell's own (As with 4 bonds), which may hold some of the charge, and may be rarer in a real film.", "At charge 0 in cell 2, in r²SCAN, r²SCAN+rVV10 and PBEsol, a hole lies in the film, or in a new bond between its anions.", "At charge 0 in cell 2, in HSE06 and DD-PBE0, much of the spin lies in the film, away from the guest.", "At charge +1 in cell 1, the guest binds to or undoes a flaw of the cell's own (As with 4 bonds, Se with 3 bonds), which may hold some of the charge, and may be rarer in a real film.", "At charge +1 in cell 2, the guest binds to or undoes a flaw of the cell's own (Se with 1 bonds), which may hold some of the charge, and may be rarer in a real film.", "At charge +1, the cells' sites rank quite differently in PBEsol than in r²SCAN, so the mean there is probably too high, and its levels unsure.", "At charge +2 in cell 1, in r²SCAN, r²SCAN+rVV10, PBEsol, HSE06 and DD-PBE0, a hole lies in the film, or in a new bond between its anions.", "At charge +2 in cell 1, the program questions the state or energy in HSE06 and DD-PBE0 (gap_may_close).", "At charge +2 in cell 1, the guest binds to or undoes a flaw of the cell's own (As with 4 bonds, Se with 3 bonds), which may hold some of the charge, and may be rarer in a real film.", "At charge +2 in cell 2, the program questions the state or energy in HSE06 and DD-PBE0 (gap_may_close).", "At charge +2 in cell 2, the guest binds to or undoes a flaw of the cell's own (Se with 1 bonds, Se with 3 bonds), which may hold some of the charge, and may be rarer in a real film.", "At charge +2 in cell 2, the charge may only just stay at the guest, as it didn't in the search's first look, which can have been at another site.", "At charge +2, the cells' sites rank quite differently in PBEsol than in r²SCAN, so the mean there is probably too high, and its levels unsure.", "At charge +3 in cell 1, the guest binds to or undoes a flaw of the cell's own (As with 4 bonds, Se with 3 bonds), which may hold some of the charge, and may be rarer in a real film.", "At charge +3 in cell 2, the guest binds to or undoes a flaw of the cell's own (Se with 1 bonds), which may hold some of the charge, and may be rarer in a real film."]}, "run_times": ["the guest's starting places, by geometry alone, 2 runs: 24 to 29 s each on 4 vCPUs (Intel Xeon).", "relaxations with a learned potential, and not DFT, 20 runs (106 atoms): 4 to 25 s each on one shared H100.", "relaxations at each charge, in r²SCAN at the searches' cutoff, in our DFT code, 2 runs (106 atoms): 249 to 329 s each on one H100.", "relaxations at each charge, in r²SCAN at the searches' cutoff, in our DFT code, 7 runs (106 atoms): 327 to 6,707 s each on 4 vCPUs (AMD EPYC 9755).", "relaxations of the film with the guest taken out, in r²SCAN at the searches' cutoff, in our DFT code, 3 runs (105 atoms): 439 to 1,255 s each on 4 vCPUs (AMD EPYC 9755).", "single points in r²SCAN, with the search for lower states, in our DFT code, 3 runs (105 atoms): 370 to 890 s each on 8 vCPUs (AMD EPYC 9755).", "single points in r²SCAN, then r²SCAN+rVV10, then PBEsol, with the search for lower states, in our DFT code, 12 runs (105 to 106 atoms): 141 to 1,188 s each on 8 vCPUs (AMD EPYC, AMD EPYC 9755).", "single points in HSE06, then DD-PBE0, with the search for lower states, in our DFT code, 2 runs (105 atoms): 23 to 62 s each on one H200.", "single points in HSE06, then DD-PBE0, with the search for lower states, in our DFT code, 10 runs (106 atoms): 48 to 94 s each on one H100.", "the free atom in r²SCAN, in our DFT code (1 atoms): 272 s on 8 vCPUs (AMD EPYC).", "the free atom in r²SCAN+rVV10, in our DFT code (1 atoms): 353 s on 8 vCPUs (AMD EPYC).", "the free atom in PBEsol, in our DFT code (1 atoms): 389 s on 8 vCPUs (AMD EPYC).", "the free atom in HSE06, in our DFT code (1 atoms): 138 s on 8 vCPUs (AMD EPYC).", "the free atom in DD-PBE0, in our DFT code (1 atoms): 91 s on 8 vCPUs (Intel Xeon).", "the guest's own crystal, relaxed in r²SCAN, in our DFT code (1 atoms): 13 s on 8 vCPUs (AMD EPYC).", "the guest's own crystal, relaxed in r²SCAN+rVV10, in our DFT code (1 atoms): 15 s on 8 vCPUs (AMD EPYC).", "the guest's own crystal, relaxed in PBEsol, in our DFT code (1 atoms): 10 s on 8 vCPUs (AMD EPYC)."]}